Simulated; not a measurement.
{"formula": "Mg2ScTaO6", "space_group": "R3", "property": "electric field gradients and quadrupole couplings", "method": {"name": "r²SCAN", "program": "dft", "known_error": "In our tests on 74 crystals, 83 quadrupole couplings of various elements lay typically 10% from the measured ones, and within 25% four times in five, though small ones can be far off."}, "notes": ["The gradients are for atoms at rest. Vzz is the tensor's principal value of largest size. A coupling is the size of eQVzz/h, for the isotope's tabulated quadrupole moment Q (Stone, IAEA, INDC(NDS)-0833, 2021). A site's number counts its element's sites in the structure's order.", "Spin–orbit coupling is left out, which can move the gradients at and beside Ta. In our tests it moved some heavy elements' by next to nothing, and Bi's in Bi₂Se₃ by over half.", "The remaining notes are on the crystal's structure and ground state.", "In a wide-gap oxide of Ti, V, Nb, Ta, Mo or W, the gap in r²SCAN is typically 0 to 15% below the measured edge of absorption, by our tests.", "With spin–orbit coupling a gap in r²SCAN is usually too narrow, so it needn't be nearer the real one than the gap without."], "caution": "Some of these results are doubtful; see the notes after them.", "values": {"sites": {"Mg1": {"Vzz_1e21_V_per_m2": 0.42, "asymmetry": 0.0, "isotope": "25Mg", "quadrupole_coupling_size_MHz": 2.0, "highest_NQR_line_MHz": 0.601}, "Mg2": {"Vzz_1e21_V_per_m2": 0.97, "asymmetry": 0.0, "isotope": "25Mg", "quadrupole_coupling_size_MHz": 4.69, "highest_NQR_line_MHz": 1.41}, "Sc": {"Vzz_1e21_V_per_m2": 1.88, "asymmetry": 0.0, "Vzz_axis": "along c", "isotope": "45Sc", "quadrupole_coupling_size_MHz": 9.99, "highest_NQR_line_MHz": 2.14}, "Ta": {"Vzz_1e21_V_per_m2": 8.44, "asymmetry": 0.0, "isotope": "181Ta", "quadrupole_coupling_size_MHz": 647, "highest_NQR_line_MHz": 139}, "O1": {"Vzz_1e21_V_per_m2": -1.67, "asymmetry": 0.45, "isotope": "17O", "quadrupole_coupling_size_MHz": 1.04, "highest_NQR_line_MHz": 0.299}, "O2": {"Vzz_1e21_V_per_m2": -1.91, "asymmetry": 0.87, "isotope": "17O", "quadrupole_coupling_size_MHz": 1.18, "highest_NQR_line_MHz": 0.32}}}, "structure": {"cell": {"a": 5.201, "c": 14.052}, "sites": [["Mg", "3a", 0, 0, 0], ["Mg", "3a", 0, 0, 0.499], ["Sc", "3a", 0, 0, 0.7123], ["Ta", "3a", 0, 0, 0.2074], ["O", "9b", 0.0327, 0.3444, 0.2715], ["O", "9b", 0.0408, 0.6709, 0.7756]], "relaxed_in": "r²SCAN", "starting_structure": "a calculated one from the Alexandria database"}, "ground_state": {"method": "r²SCAN", "program": "dft", "energy_above_hull_meV_per_atom": 15, "magnetic_order": "none"}, "notes_on_the_results": {"notes": ["Where the asymmetry is near 1, Vzz's sign and axis say little."]}, "run_times": {"this_property": ["r²SCAN single point with electric field gradients (10 atoms, 7×7×7 k-mesh): 11 s on 4 vCPUs (AMD EPYC)."]}}